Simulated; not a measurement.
{"formula": "MgCdTe2", "space_group": "R3m", "property": "quasiparticle band gap", "method": {"name": "G₀W₀ from r²SCAN, without phonons or spin–orbit coupling, but for the values that name the coupling", "program": "dft", "known_error": "In our tests on 16 semiconductors with heavy atoms, none an oxide, G₀W₀ from r²SCAN missed the measured band gap by 0.2 eV on average without spin–orbit coupling, and by 0.13 with it."}, "notes": ["For the gap with spin–orbit coupling, each band edge is moved as the coupling moves it in r²SCAN.", "The DFT code gives the quasiparticle levels, and our own scripts extrapolate them in plane waves and k-points and interpolate them onto a denser mesh of k-points."], "values": {"band_gap_eV": 2.67, "gap_type": "direct", "valence_top_at": "Γ", "conduction_bottom_at": "Γ", "least_direct_gap_eV": 2.67, "numerical_error_eV": 0.07, "quasiparticle_weight_at_valence_top": 0.78, "quasiparticle_weight_at_conduction_bottom": 0.8, "gap_between_the_same_states_in_r²SCAN_eV": 1.89, "gap_between_the_same_states_with_bare_exchange_eV": 7.3, "band_gap_with_spin_orbit_eV": 2.41, "least_direct_gap_with_spin_orbit_eV": 2.41}, "structure": {"cell": {"a": 4.585, "c": 22.399}, "sites": [["Mg", "3a", 0, 0, 0], ["Cd", "3a", 0, 0, 0.4986], ["Te", "3a", 0, 0, 0.3725], ["Te", "3a", 0, 0, 0.8755]], "relaxed_in": "r²SCAN+rVV10", "starting_structure": "a calculated one from the Alexandria database"}, "ground_state": {"method": "r²SCAN+rVV10", "program": "dft", "energy_above_hull_meV_per_atom": 2, "band_gap_eV": 1.85, "band_gap_with_spin_orbit_eV": 1.59, "magnetic_order": "none"}, "notes_on_the_results": {"notes": ["G₀W₀ starts from r²SCAN without rVV10, whose gap on this structure is 1.89 eV.", "On 64 k-points, with the screening and the empty bands cut off at 100 eV, G₀W₀'s gap is an unconverged 2.53 eV. Extrapolating the mesh, from 32 and 64 points, changes that by +0.04 eV. Extrapolating the basis, by runs with harder PAW files and cutoffs of up to 400 eV on a coarser mesh, and by a remainder that is fitted to higher cutoffs in small cells, changes it by +0.09 eV. The numerical error is about ±0.07 eV, mostly from the basis."]}, "run_times": {"this_property": ["G₀W₀@r²SCAN quasiparticle energies with their ground state, 5 runs (4 atoms): from 5 s (4 k-points, 340 bands, 100 eV screening cutoff) to 30 s (64 k-points, 340 bands, 100 eV screening cutoff) on 4 vCPUs (AMD EPYC), summing to 98 s.", "G₀W₀@r²SCAN quasiparticle energies with their ground state (4 atoms, 4 k-points, 2,500 bands, 400 eV screening cutoff): 23 s on 16 vCPUs (AMD EPYC).", "r²SCAN+rVV10 single point with band energies (4 atoms, 64 k-points, bands at 10 k-points): 8 s on 4 vCPUs (Intel Xeon).", "r²SCAN single point, 2 runs (4 atoms): 4 s (64 k-points) and 8 s (256 k-points) on 4 vCPUs (AMD EPYC).", "r²SCAN single point with band energies, 2 runs (4 atoms, 64 k-points): 5 s (bands at 3 k-points) and 11 s (bands at 68 k-points) on 4 vCPUs (AMD EPYC).", "r²SCAN+SOC single point with band energies (4 atoms, 64 k-points, with a search for the band edges over many further k-points): 8 s on 16 vCPUs (AMD EPYC).", "Together these used 17 vCPU-minutes."]}}